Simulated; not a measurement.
{"formula": "Bi3AsTe3", "space_group": "P2_1/m", "property": "surface energy and band edges", "of": {"face": "(0 0 1)", "termination": "Te, with BiTe at 0.13 Å beneath it as cut"}, "method": {"name": "r²SCAN+rVV10 on a slab, with HSE06 for the band edges that are marked so", "program": "dft", "known_error": "In our tests on ten faces, ionisation energies were on average 0.4 eV off in HSE06 and 0.8 in r²SCAN, and up to 1.1 and 1.7 too low (MgO), and seven faces' affinities 0.3 and 0.4 eV off on average, and up to 0.9 and 1.2; the surface energy is untested."}, "notes": ["The cut breaks 5.2 Bi–Te (3.17 Å) bonds per nm², for the two new faces together.", "The slab is bare and stoichiometric. A learned potential (PET-OMat) chose its cut and starting positions, from which r²SCAN+rVV10 relaxed it, with its middle held. A reconstruction may have been missed.", "The remaining notes are on the crystal's structure and ground state.", "Without spin–orbit coupling, the gap in r²SCAN+rVV10 of a compound of Pb, Bi or Po can be far wider than the real one, as it is in PbTe and Bi₂Te₃.", "With spin–orbit coupling a gap in r²SCAN+rVV10 is usually too narrow, so it needn't be nearer the real one than the gap without."], "caution": "Some of these results are doubtful; see the notes after them.", "structure": {"cell": {"a": 8.811, "b": 4.335, "c": 12.25, "beta": 90.6}, "sites": [["Bi", "2e", 0.0887, 0.25, 0.372], ["Bi", "2e", 0.1245, 0.25, 0.8703], ["Bi", "2e", 0.6139, 0.25, 0.3596], ["As", "2e", 0.1251, 0.25, 0.6265], ["Te", "2e", 0.1377, 0.25, 0.1291], ["Te", "2e", 0.6235, 0.25, 0.1186], ["Te", "2e", 0.6249, 0.25, 0.6332]], "relaxed_in": "r²SCAN+rVV10", "starting_structure": "a calculated one from the Alexandria database", "slab": {"atoms": 28, "thickness_A": 24.5, "surface_cell": {"a": 4.34, "b": 8.81, "gamma": 90.0}}}, "values": {"surface_energy_J_per_m2": 0.25, "ionisation_energy_eV": 4.81, "electron_affinity_eV": 4.54, "ionisation_energy_hse06_eV": 4.91, "electron_affinity_hse06_eV": 4.53, "gap_at_face_eV": 0.26, "tensile_surface_stress_averaged_over_directions_N_per_m": 0.0, "outer_atoms_move_out_from_slab_middle_A": {"Te": -0.01}}, "ground_state": {"method": "r²SCAN+rVV10", "program": "dft", "energy_above_hull_meV_per_atom": 73, "magnetic_order": "none"}, "notes_on_the_results": {"notes": ["The surface stress isn't converged with thickness: a thinner slab gives -0.4 N/m.", "The values leave out spin–orbit coupling, which takes the crystal's gap from 0.26 to 0.00 eV, and can move both band edges. If it inverts the bands, the real face may have states that cross the gap.", "Another cut of this face gives 0.33 J/m².", "The remaining notes are on the crystal's structure and ground state.", "The crystal's strongest bonds, judged by their lengths, formed layers before its relaxation, and now form a three-dimensional network.", "Spin–orbit coupling takes the ground state's density of states at the Fermi level from 0.00 to 0.10 per eV per atom."]}, "run_times": {"this_property": ["The learned potential PET-OMat, first guess at the structure, which DFT may not use (14 atoms): 13 s on 4 vCPUs (AMD EPYC).", "The learned potential PET-OMat, screening and relaxations of candidate slabs, 3 runs (at most 128 atoms): from 25 s (1 face) to 6.5 min (15 faces) on 16 vCPUs, summing to 8.0 min.", "r²SCAN+rVV10 relaxation in a fixed cell, 7 runs (cell with vacuum): from 15 s (14 atoms, 18 k-points, 6 steps) to 81 s (28 atoms, 12 k-points, 12 steps) on 16 vCPUs (AMD EPYC), summing to 5.0 min.", "r²SCAN+rVV10 single point, 11 runs: from 9 s (14 atoms, 28 k-points, cell with vacuum) to 44 s (42 atoms, 14 k-points, cell with vacuum) on 16 vCPUs (AMD EPYC), summing to 3.5 min.", "r²SCAN+rVV10 single point, 2 runs (14 atoms, 8 k-points, cell with vacuum): 14 to 17 s each on 4 vCPUs (AMD EPYC).", "r²SCAN+rVV10 single point with band energies, 3 runs (cell with vacuum): from 37 s (28 atoms, 28 k-points, bands at 26 k-points) to 82 s (42 atoms, 14 k-points, bands at 21 k-points) on 16 vCPUs (AMD EPYC), summing to 3.0 min.", "r²SCAN+rVV10 single point with band energies, 2 runs (14 atoms, bands at 1 k-point): 10 s (30 k-points) and 13 s (48 k-points) on 4 vCPUs (AMD EPYC).", "HSE06 single point with band energies, 4 runs (14 atoms, 30 k-points): from 28 s to 68 s (both of those: bands at 9 k-points) on 32 vCPUs, summing to 2.5 min.", "HSE06 single point, 3 runs (8 k-points, cell with vacuum): from 27 s (14 atoms) to 2.9 min (28 atoms) on 16 vCPUs (AMD EPYC), summing to 4.0 min.", "Together these used 7.7 vCPU-hours.", "These runs were for 4 cuts of its faces together."]}}